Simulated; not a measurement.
{"formula": "MoTeS", "space_group": "R3m", "property": "second-order optical susceptibility", "method": {"name": "r²SCAN perturbation theory to third order, for the electrons at low frequency with the ions held, on the structure from r²SCAN+rVV10", "program": "The DFT code, with our own scripts for the figures over directions", "known_error": "In our tests on CdTe, ZnGeP₂, GaAs and ZnO, whose gaps in r²SCAN are under 1.5 eV, the largest entries were 1.2, 1.2, 1.35 and 3.2 times those measured with infrared light (ZnO's by Zu et al., arXiv:2304.14532), and a smaller entry was far rougher."}, "notes": ["The response has local fields but no excitons, and keeps r²SCAN's own gap, which is about 0.8 eV on its k-mesh, though a mesh can miss the band edges.", "d is half of χ⁽²⁾, in Voigt's notation with x along a and z along c. Symmetry, and Kleinman's at low frequency, gives the entries that aren't listed, and all change sign in the inverted crystal.", "A powder's d is Kurtz and Perry's root mean square over orientations, which ignores phase matching. The largest d is a size, without its sign.", "The values leave out spin–orbit coupling.", "The remaining notes are on the crystal's structure and ground state.", "Without spin–orbit coupling, a narrow gap in r²SCAN+rVV10 of a compound of Sb, Te, Hg or Tl can be too wide as well as too narrow."], "structure": {"cell": {"a": 3.355, "c": 19.643}, "sites": [["Mo", "3a", 0, 0, 0], ["Te", "3a", 0, 0, 0.4298], ["S", "3a", 0, 0, 0.2588]], "relaxed_in": "r²SCAN+rVV10", "starting_structure": "a calculated one from the Open Quantum Materials Database"}, "values": {"powder_d_pm_per_V": 39.2, "largest_d_with_pump_and_harmonic_polarised_alike_pm_per_V": 93.5, "light_polarised_for_that_d": "along c", "d_pm_per_V": {"d33": 93.5, "d22": 7.0, "d31": -3.45}, "refractive_indices_for_light_polarised": {"across c": 4.27, "along c": 2.777}, "miller_ratio_pm_per_V": 0.015}, "ground_state": {"method": "r²SCAN+rVV10", "program": "dft", "energy_above_hull_meV_per_atom": 56, "magnetic_order": "none"}, "notes_on_the_results": {"notes": ["Miller's ratio is the powder's d over the cube of the mean linear susceptibility. The run bounds its own numerical error at 0.04 pm/V in an entry of d."]}, "run_times": {"this_property": ["r²SCAN DFPT Raman tensors and χ⁽²⁾ with their ground state (3 atoms, 7×7×7 k-mesh, 9×9×9 k-mesh for the density and further k-points of its own for the field's response): 2.2 min on 16 vCPUs (Intel Xeon)."]}}